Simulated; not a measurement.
{"formula": "Mg4TeSe3", "space_group": "R3m", "property": "point defect", "of": {"defect": "interstitial H"}, "method": {"name": "DD-RSH-CAM supercell at one k-point, with the atoms held where r²SCAN+rVV10 left them after a search in PBEsol, and corrected for its size", "program": "VASP 6.6.1, with our DFT code for the band gap and the permittivities, and pydefect 0.10.1 for the correction", "known_error": "Hydrogen's levels were 0.13 eV from measured ones on average in eight semiconductors."}, "notes": ["Charges from +1 to −1 were calculated, in a supercell of 56 atoms whose images lie 11.3 Å apart. There, at one mean-value k-point, away from Γ, VASP relaxed twelve defect structures with PBEsol, and then, with r²SCAN+rVV10, the best at each charge that the defect held. A relaxation stops, often at its first step in the second functional, once it is predicted to gain under 4 meV more in the first or 8 meV in the second, and that gain is counted. One that runs out of steps may have up to 50 meV left. The size correction (after Kumagai and Oba) uses a static permittivity of 6.9.", "VASP then ran DD-RSH-CAM on four of the defect's structures and on the perfect cell, with the atoms held. Those are the states that were stable in r²SCAN or might become so, and the hybrid hasn't tested any other charge. The valence-band top is the perfect cell's highest level, moved by r²SCAN's step from its k-point to the true top, and the gap of 3.2 eV is DD-RSH-CAM's by our DFT code. These values leave out spin–orbit coupling, which narrows the ground state's gap by 0.27 eV. DD-RSH-CAM's share of exact exchange falls from 100% at short range to 22% at long range, which is the inverse of the crystal's electronic permittivity, and is half way between at 0.4 Å.", "Only its likeliest places were calculated, so a lower one may have been missed. Only the nearest neighbours are listed, so longer bonds may be left out.", "The remaining notes are on the crystal's structure and ground state.", "The gap in r²SCAN+rVV10 is typically 20 to 30% too narrow, by our tests.", "With spin–orbit coupling a gap in r²SCAN+rVV10 is usually too narrow, so it needn't be nearer the real one than the gap without."], "structure": {"cell": {"a": 4.278, "c": 42.023}, "sites": [["Mg", "3a", 0, 0, 0], ["Mg", "3a", 0, 0, 0.2403], ["Mg", "3a", 0, 0, 0.4936], ["Mg", "3a", 0, 0, 0.7467], ["Te", "3a", 0, 0, 0.3065], ["Se", "3a", 0, 0, 0.0611], ["Se", "3a", 0, 0, 0.5547], ["Se", "3a", 0, 0, 0.8078]], "relaxed_in": "r²SCAN+rVV10", "starting_structure": "a calculated one, made by putting other elements into a structure from the Materials Project or the Crystallography Open Database and relaxing it with the learned potential PET-OMat"}, "values": {"host_band_gap_eV": 3.23, "stable_charges": [1, -1], "transition_levels": [{"charges": "+1/-1", "above_valence_band_eV": 1.46, "below_conduction_band_eV": 1.77}]}, "ground_state": {"method": "r²SCAN+rVV10", "program": "our DFT code", "energy_above_hull_meV_per_atom": 37, "magnetic_order": "none"}, "notes_on_the_results": {"notes": ["As the Fermi level rises through the gap, the defect's charge goes from +1 to −1. (+1/−1) lies 1.46 eV above the valence-band top and 1.77 eV below the conduction-band bottom. It takes more than one electron at once (negative U), and there the charge 0 lies 0.52 eV higher.", "Counting from the valence-band top, the study from r²SCAN+rVV10's energies, in HSE06's gap of 2.5 eV, has (+1/−1) at 0.91 eV. That puts (+1/−1) 1.55 eV below HSE06's conduction-band bottom.", "At a charge of +1, it has 1 Te at 1.75 Å and 1 Mg at 2.06 Å. At a charge of −1, it has 4 Mg at 2.13 to 2.19 Å."]}, "run_times": {"this_property": ["Our DFT code, r²SCAN DFPT permittivity and Born charges with their ground state (8 atoms, 100 k-points, further k-points of its own for the field's response): 15 s on 16 vCPUs (AMD EPYC).", "Our DFT code, RPA@r²SCAN dielectric matrix at one q-point with its ground state (8 atoms, 4 k-points, 926 empty bands, 150 eV screening cutoff): 12 s on 16 vCPUs (AMD EPYC).", "Our DFT code, DD-RSH-CAM single point (8 atoms, 49 k-points): 24 s on 16 vCPUs (Intel Xeon 6975P-C).", "Our DFT code, DD-RSH-CAM's screened stand-in single point with band energies (8 atoms, 49 k-points, bands at 1 k-point): 61 s on 16 vCPUs (Intel Xeon).", "Our DFT code, r²SCAN single point, 2 runs (8 atoms): 5 s (49 k-points) and 6 s (196 k-points) on 4 vCPUs (AMD EPYC 9R45).", "Our DFT code, r²SCAN single point with band energies, 3 runs (8 atoms): from 6 s (49 k-points, bands at 8 k-points) to 15 s (49 k-points, bands at 41 k-points) on 4 vCPUs, summing to 30 s.", "Our DFT code, HSE06 single point with band energies (8 atoms, 49 k-points, bands at 1 k-point): 48 s on 16 vCPUs (Intel Xeon).", "Our DFT code, r²SCAN DFPT Γ-point phonons, permittivity and Born charges with their ground state (8 atoms, 100 k-points, further k-points of its own for the field's response): 5 s on one H100 GPU.", "pydefect, finite-size charge corrections, 21 runs: 2 to 4 s each on 4 vCPUs, summing to 54 s.", "Its runs, timed or not, include those on the perfect crystal, and the semilocal search for the defect's structures."]}}